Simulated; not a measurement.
{"material": "amorphous Si₃₆Sc₂₇Y₂₀Al₁₇ oxide", "family": "silicate, aluminate and oxynitride glasses", "design": {"Al": 17, "Mg": 0, "Sr": 0, "La": 0, "Y": 20, "Sc": 27, "Ta": 0, "Ti": 0, "nitrogen": 0}, "nominal_atomic_percent": {"Si": 13.43, "Sc": 10.07, "Y": 7.46, "Al": 6.34, "O": 62.69}, "method": "A learned potential (a NEP fitted to r²SCAN) cooled 16 melts of about 402 atoms from 3654 K at 7 K/ps in LAMMPS. Anions were kept from pairing in the melts, and any percentage of N in the name is of the anions. The densities and neighbours are the potential's, at 300 K, over the 16 that stayed amorphous. The mean coordination counts the anions around a cation, which lie within 2.4 Å of Al, 2.75 Å of Sc, 2.1 Å of Si and 3 Å of Y. The neighbours are counted in the same way. The rest are means over small cells, which the potential quenched faster. r²SCAN in the DFT code relaxed the atoms without spin, in a cell whose volume the potential had set, and HSE06 was run on the result. A gap lies between a cell's highest filled and lowest empty levels at Γ, so tail and defect states count. The formation energy is from the elements' crystals and O₂ and N₂ molecules, with no correction. The quench is many orders of magnitude faster than any real melt's, and the glass has no hydrogen or pores, so a deposited film may be denser or lighter. This composition may crystallise or unmix when it is really melted.", "check_against_measurements": {"summary": "This method's density was compared with 56 measurements on bulk silicate, aluminate and oxynitride glasses, of which 23 were new after the potential's last refit. It was 4% low on average and 11% low at worst, in the only glass with Ta, and a change between two glasses was off by 3.7% (root mean square). Only one glass had Ti, and every one with nitrogen also had Mg, Sr, Sc, Y or La. The number density is the same quantity over the known mean mass, so it has the same errors. No deposited film was compared, and nor was any gap, formation energy or coordination number.", "properties": {"density": {"bar": "met", "least_change_taken_as_resolved": "8%"}, "number density": {"bar": "met", "least_change_taken_as_resolved": "8%"}}}, "density_g_per_cm3": {"mean": 3.424, "standard_error": 0.01}, "atoms_per_nm3": {"mean": 77.298, "standard_error": 0.232}, "mean_coordination": {"mean": 5.105, "standard_error": 0.009}, "formation_energy_ev_per_atom": {"mean": -3.34, "standard_error": 0.006}, "r2scan_gap_ev": {"mean": 4.33, "standard_error": 0.078}, "hse06_gap_ev": {"mean": 5.596, "standard_error": 0.066}, "each_glass_density_g_per_cm3": [3.379, 3.477, 3.396, 3.41, 3.458, 3.382, 3.45, 3.403, 3.394, 3.437, 3.454, 3.378, 3.465, 3.432, 3.365, 3.508], "neighbours": {"Al": {"O": {"number": 4.346, "distance_angstrom": 1.808}}, "Sc": {"O": {"number": 5.815, "distance_angstrom": 2.162}}, "Si": {"O": {"number": 4.008, "distance_angstrom": 1.636}}, "Y": {"O": {"number": 6.765, "distance_angstrom": 2.38}}}, "small_cells": {"asked": 6, "relaxed": 6, "with_hse06": 6, "whose_relaxation_ended_early": 0, "with_crystalline_order": 0}, "run_times": ["a learned potential's quench at 7 K/ps in LAMMPS, 4 melts to a run, 4 runs (402 atoms): 3,933 to 4,648 s each on 4 vCPUs (AMD EPYC).", "a learned potential's quench of 6 small cells in LAMMPS (83 atoms): 289 s on 4 vCPUs (AMD EPYC).", "r²SCAN relaxation, 6 runs (78 to 83 atoms): 50 to 80 s each on 16 vCPUs (AMD EPYC, Intel Xeon).", "r²SCAN single point, 6 runs (78 to 83 atoms): 6 to 13 s each on 16 vCPUs (AMD EPYC).", "HSE06 single point, 6 runs (78 to 83 atoms): 21 to 26 s each on 16 vCPUs (AMD EPYC)."]}